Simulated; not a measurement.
{"formula": "NiPt5Cu4", "space_group": "P4/mmm", "property": "magnetic ground state among collinear orders", "method": {"name": "r²SCAN", "program": "dft", "known_error": "On metals of V to Ni other than oxides and halides in our tests, it told rightly whether a magnet has a net moment or is an antiferromagnet in 82 of 96, made strong magnets' net moments 14% too large on average, and gave moments to 13 of 22 that have no magnetic order. Its competing phases and elements may have used any of our builds. Put on one zero, their energies agreed within 0.13 meV per atom in nine of ten, but about one magnetic run in fifty ended in another state."}, "notes": ["The moments are spins alone, and a site's is that within a sphere whose radius is about 0.4 of its atom's shortest bond.", "A label such as Pt2 counts that element's sites, in the structure's order.", "The values with spin–orbit coupling rest on a further run, with no atom moved and the spins started along c. All the others leave it out.", "Moments that are too large can reverse the polarisation's sign, as they do in iron.", "In our tests r²SCAN made most magnetic metals' net moments too large, a few by over half. A weak moment can be several times too large, and even a large one may not be real."], "caution": "Some of these results are doubtful; see the notes after them.", "values": {"magnetic_order": "ferromagnetic", "kind_of_order_is_decided_in_this_method": true, "net_moment_μB_per_formula_unit": 1.83, "magnetisation_T": 0.16, "site_moments_μB": {"Ni": 1.09, "Pt2": 0.3, "Pt3": 0.04, "Cu1": 0.05}, "spin_polarisation_at_fermi_level_percent": -29, "with_spin_orbit": {"sizes_of_spin_moments_μB": {"Ni": 1.04, "Pt": {"from": 0.02, "to": 0.27}}, "net_spin_moment_μB_per_formula_unit": 1.67}, "without_it_on_the_same_k_points": {"sizes_of_spin_moments_μB": {"Ni": 1.08, "Pt": {"from": 0.03, "to": 0.29}}, "net_spin_moment_μB_per_formula_unit": 1.8}, "list_of_orders": [{"order": "parallel spins", "energy_meV_per_magnetic_atom": 0}, {"order": "spins opposed in none of the Ni–Ni pairs at 2.75 Å and all at 17.74 Å", "energy_meV_per_magnetic_atom": 1.8}, {"order": "spins opposed in all of the Ni–Ni pairs at 2.75 Å and none at 17.74 Å", "energy_meV_per_magnetic_atom": 41}, {"order": "spins opposed in all of the Ni–Ni pairs at 2.75 Å and all at 17.74 Å", "energy_meV_per_magnetic_atom": 50}]}, "structure": {"cell": {"a": 2.744, "c": 17.811}, "sites": [["Ni", "1a", 0, 0, 0], ["Pt", "1d", 0.5, 0.5, 0.5], ["Pt", "2h", 0.5, 0.5, 0.0971], ["Pt", "2h", 0.5, 0.5, 0.2991], ["Cu", "2g", 0, 0, 0.1989], ["Cu", "2g", 0, 0, 0.3996]], "relaxed_in": "r²SCAN", "starting_structure": "a calculated one from the Alexandria database"}, "ground_state": {"method": "r²SCAN", "program": "dft", "energy_above_hull_meV_per_atom": 19}, "notes_on_the_results": {"notes": ["By their coarse meshes of k-points, the list's energies can be several meV off.", "The polarisation is averaged over about 0.1 eV, and is negative since it favours the minority spin.", "This is the lowest state found from ten collinear starts. The list's distances and energies, per Ni, are from rougher runs with fewer k-points, on the structure relaxed from parallel spins. With the two compared states relaxed and with the full k-points, the best other state lies 4.6 meV per Ni higher. The list leaves out further states, from +65 up."]}}